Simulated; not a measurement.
{"formula": "Ag2AlAsSe4", "space_group": "I-4", "property": "surface energy and band edges", "of": {"face": "(1 0 3)", "terminations": ["Ag, with Se at 0.52 Å beneath it as cut", "Se, with Al at 0.39 Å, Se at 0.78 Å and As at 1.20 Å beneath it as cut"]}, "method": {"name": "r²SCAN+rVV10 on a slab", "program": "dft"}, "notes": ["The cut breaks 4.6 Ag–Se (2.63 to 2.65 Å), 3.1 As–Se (2.60 Å) and 1.5 Al–Se (2.39 Å) bonds per nm², for the two new faces together.", "The slab's two sides differ, so its energy and stress are their means, and any pair of numbers is in the order of the terminations.", "The slab is bare and stoichiometric. A learned potential (PET-OMat) chose its cut and starting positions, from which r²SCAN+rVV10 relaxed it, with its middle held.", "The remaining notes are on the crystal's structure and ground state.", "r²SCAN+rVV10 puts Cu's and Ag's filled d levels too high, so such a compound's gap is typically 0.6 to 1.1 eV too narrow, and can close."], "caution": "Some of these results are doubtful; see the notes after them.", "structure": {"cell": {"a": 6.054, "c": 11.308}, "sites": [["Ag", "2a", 0, 0, 0], ["Ag", "2c", 0, 0.5, 0.25], ["Al", "2b", 0, 0, 0.5], ["As", "2d", 0, 0.5, 0.75], ["Se", "8g", 0.2304, 0.2342, 0.618]], "relaxed_in": "r²SCAN+rVV10", "starting_structure": "a calculated one from the Alexandria database", "slab": {"atoms": 48, "thickness_A": 19.2, "surface_cell": {"a": 6.05, "b": 11.12, "gamma": 105.8}}}, "values": {"mean_surface_energy_J_per_m2": null, "ionisation_energy_eV": null, "electron_affinity_eV": null}, "ground_state": {"method": "r²SCAN+rVV10", "program": "dft", "energy_above_hull_meV_per_atom": 127, "magnetic_order": "none"}, "notes_on_the_results": {"notes": ["More than 3.5 Å below the face, neighbouring atoms move 0.9 Å against each other as the slab relaxes, so it may no longer be a piece of this crystal. So its figures are unreliable, and none is given as a value."], "on_the_method": {"known_error": "None applies, since it gives no value."}}, "run_times": {"this_property": ["The learned potential PET-OMat, first guess at the structure, which DFT may not use (8 atoms): 8 s on 4 vCPUs (AMD EPYC).", "The learned potential PET-OMat, screening and relaxations of candidate slabs, 3 runs (at most 128 atoms): from 81 s (1 face) to 5.9 min (14 faces) on 16 vCPUs (Intel Xeon), summing to 9.1 min.", "r²SCAN+rVV10 single point, 11 runs: from 13 s (24 atoms, 9 k-points, cell with vacuum) to 5.4 min (96 atoms, 27 k-points, cell with vacuum) on 16 vCPUs, summing to 11 min.", "r²SCAN+rVV10 single point, 5 runs: from 21 s (8 atoms, 54 k-points) to 63 s (16 atoms, 32 k-points) on 4 vCPUs (Intel Xeon), summing to 3.4 min.", "r²SCAN+rVV10 relaxation in a fixed cell, 5 runs (cell with vacuum): from 20 s (24 atoms, 9 k-points, 7 steps) to 2.5 min (48 atoms, 6 k-points, 24 steps) on 16 vCPUs (AMD EPYC), summing to 5.5 min.", "r²SCAN+rVV10 single point with band energies, 2 runs (cell with vacuum): 66 s (48 atoms, 8 k-points, bands at 17 k-points) and 84 s (40 atoms, 9 k-points, bands at 20 k-points) on 16 vCPUs.", "r²SCAN+rVV10 single point with band energies, 2 runs (8 atoms, bands at 1 k-point): 14 s (32 k-points) and 17 s (75 k-points) on 4 vCPUs (Intel Xeon).", "HSE06 single point with band energies (8 atoms, 75 k-points, bands at 9 k-points): 25 s on 16 vCPUs (AMD EPYC).", "HSE06 single point (24 atoms, 4 k-points, cell with vacuum): 30 s on 16 vCPUs (AMD EPYC).", "Together these used 8.1 vCPU-hours.", "These runs were for 4 cuts of its faces together."]}}